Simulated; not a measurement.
{"formula": "BaCu3Zn", "space_group": "P2_1/m", "property": "plasma frequency and Fermi velocity", "method": {"name": "r²SCAN", "program": "The DFT code and BoltzTraP2 26.3.1", "known_error": "In our tests on 28 metals, its plasma frequencies missed the measured ones by 13% in the median and were mostly too high, most of all in the magnets Fe and FeSn, at 1.7 and 2.6 times the measured."}, "notes": ["BoltzTraP2 interpolated the bands from 755 irreducible k-points. The sums over the Fermi surface are at 300 K, without spin–orbit coupling. The plasma frequency is Drude's, unscreened. All electrons are taken to have one mean free path λ, which isn't calculated. Correlations that make electrons heavier are left out."], "values": {"plasma_frequency_eV": 3.68, "rms_fermi_velocity_1e5_m_per_s": 4.69, "resistivity_times_mean_free_path_1e-16_ohm_m2": 18.8, "lowest_plasma_frequency_eV": 2.22, "highest_plasma_frequency_eV": 4.59, "resistivity_times_mean_free_path_along_best_axis_1e-16_ohm_m2": 12.3, "resistivity_times_mean_free_path_along_worst_axis_1e-16_ohm_m2": 43.5}, "structure": {"cell": {"a": 4.848, "b": 6.403, "c": 6.926, "beta": 92.77}, "sites": [["Ba", "2e", 0.2235, 0.25, 0.1554], ["Cu", "2e", 0.0176, 0.25, 0.6866], ["Cu", "4f", 0.2533, 0.5512, 0.5546], ["Zn", "2e", 0.5148, 0.25, 0.701]], "relaxed_in": "r²SCAN", "starting_structure": "a calculated one from the Alexandria database"}, "ground_state": {"method": "r²SCAN", "program": "dft", "energy_above_hull_meV_per_atom": 45, "magnetic_order": "none"}, "notes_on_the_results": {"notes": ["The plasma frequency is 4.59 eV along b, 3.83 normal to the bc plane and 2.22 along c, with a root mean square of 3.68. On their own k-mesh, these sums have 0.51 states per eV and atom at the Fermi level.", "The resistivity times λ is 12.3 × 10⁻¹⁶ Ω m² along b, 18.0 along a and 43.5 normal to the ab plane, with a harmonic mean of 18.8."]}, "run_times": {"this_property": ["r²SCAN single point with band energies, 5 runs (10 atoms, 210 k-points): from 15 s to 76 s (both of those: bands at 320 k-points) on 16 vCPUs (Intel Xeon), summing to 2.8 min.", "BoltzTraP2, band interpolation and Boltzmann transport, 3 runs (10 atoms, 6 bands): from 3 s (108 irreducible k-points) to 4 s (755 irreducible k-points) on 4 vCPUs (Intel Xeon), summing to 10 s.", "Together these used 45 vCPU-minutes."]}}